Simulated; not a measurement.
{"formula": "CaY2InN", "space_group": "P4/mmm", "property": "optical response and colour of a metal", "method": {"name": "r²SCAN", "program": "dft", "known_error": "In our tests on 21 metals, its reflectance near 633 nm missed the measured one by 4 percentage points in the median, but by 19 to 28 in copper, TiN and AuAl₂, and in an earlier test by 38 in VN."}, "notes": ["The spectrum is that of independent particles, without local fields or spin–orbit coupling. The free electrons' damping isn't calculated, but taken as 0.1 eV. The transitions between bands are smeared by 0.1 eV, and their lifetimes, which would smooth peaks and dips, are left out.", "A reflectance is a flat surface's at normal incidence, and the colour is that of its mirror reflection in daylight. They and ε are means over polarisations. The film is free-standing and has that mean ε, and the sunlight is AM1.5G. The sphere is far smaller than the wavelength, and a value for a range is a mean over photon energy."], "caution": "Some of these results are doubtful; see the notes after them.", "values": {"unscreened_plasma_energy_of_free_electrons_eV": null, "polarisation_of_plasmon_and_onset": "none, as they are those of the mean ε", "lowest_plasmon_eV": null, "interband_onset_eV": null, "reflectance_percent": {"450 nm": 46, "550 nm": 47, "633 nm": 42, "650 nm": 41}, "permittivity_at_633_nm": {"ε1": 11, "ε2": 13}, "interband_ε2": {"0.5 eV": 22, "0.75 eV": 15, "1 eV": 13, "1.25 eV": 12, "1.5 eV": 12, "2 eV": 14, "3 eV": 13, "5 eV": 6.8}, "colour_CIELAB": {"L*": 73, "a*": -4, "b*": -1, "C*": 4}, "sunlight_absorbed_by_an_opaque_piece_percent": 57, "daylight_through_a_10_nm_film_percent": 27, "width_of_hyperbolic_range_eV": 0.0, "absorption_of_a_small_sphere_in_water_um2_per_um3": {"400 to 700 nm": 14, "700 to 1350 nm": 4.9}, "mean_interband_ε2_from_800_to_2500_nm": 14}, "structure": {"cell": {"a": 4.829, "c": 4.842}, "sites": [["Ca", "1a", 0, 0, 0], ["Y", "2e", 0, 0.5, 0.5], ["In", "1c", 0.5, 0.5, 0], ["N", "1b", 0, 0, 0.5]], "relaxed_in": "r²SCAN", "starting_structure": "a calculated one from the Alexandria database"}, "ground_state": {"method": "r²SCAN", "program": "dft", "energy_above_hull_meV_per_atom": 13, "magnetic_order": "none"}, "notes_on_the_results": {"notes": ["In this method it is a semimetal, whose few free carriers depend on how the Fermi level is smeared. Their plasma energy comes out about 1.0 eV (0.9 across c and 1.2 along c), which is too rough to count as a value, and the plasmon gets none either.", "Up to 8 eV, the mean ε₂ of the transitions between bands has local peaks of 18 at 2.3 eV and 4.1 at 7.0 eV. It is already over 1 at 0.3 eV, the lowest energy that is looked at, so no onset is given.", "The absorption of a small sphere of it in water has no strong, clear peak between 0.5 and 5 eV, but rises to 65 μm² per μm³ by 5 eV. The sphere's plasmon needs ε₁ near −3.5 and a small ε₂.", "From 3.56 eV to 4.74 eV, ε₁ is negative for one polarisation and positive for another, and that is the widest of several such stretches. But to count as hyperbolic it has to be larger in size than ε₂ in both, and no such range is 0.05 eV wide. Within that stretch it comes nearest at 3.92 eV, where ε is 1.9 + 7.5i across c and −1.8 + 6.6i along c.", "The remaining notes are on the crystal's structure and ground state.", "The ground state's bands, in r²SCAN, touch or overlap only slightly, and that functional can close a real gap."]}, "run_times": {"this_property": ["r²SCAN single point with independent-particle optics (5 atoms, 588 k-points, 294-point k-mesh for the optics, 74 bands, k·p interpolation between the k-points): 26 s on 4 vCPUs (AMD EPYC)."]}}